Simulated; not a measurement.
{"formula": "EuCd2P2", "space_group": "P-3m1", "property": "relaxed structure and formation energy", "method": {"name": "r²SCAN", "program": "dft", "known_error": "On compounds other than oxides and halides in our tests, it missed measured formation enthalpies by 0.06 eV per atom and volumes by 1.6% on average. Its competing phases and elements may have used any of our builds. Put on one zero, their energies agreed within 0.13 meV per atom in nine of ten, but about one magnetic run in fifty ended in another state."}, "notes": ["A learned potential took the relaxation's first steps, and DFT finished it. No distortion of lower symmetry was looked for, except any that an order of spins or orbitals brings, so the crystal may be unstable against one.", "The hull is built from a list of measured and predicted phases of these elements, in the same method. Most of those were relaxed by a learned potential and then loosely by DFT, which in a few left the potential's cell as it was.", "Our list of phases has no other structure of this formula, so none was compared.", "r²SCAN can make the volume of a compound of divalent Eu 5% too small.", "r²SCAN can choose the wrong magnetic order in a metal."], "caution": "Some of these results are doubtful; see the notes after them.", "values": {"formation_energy_eV_per_atom": -0.758, "energy_above_hull_meV_per_atom": 0, "cohesive_energy_eV_per_atom": 2.98, "band_gap_eV": 0.0, "states_at_fermi_level_per_eV_per_atom": 0.02, "unenhanced_sommerfeld_coefficient_mJ_per_K2_per_mol_of_atoms": 0.05, "density_g_per_cm3": 6.29, "volume_Å3_per_atom": 23.15, "magnetic_order": "ferromagnetic", "kind_of_order_is_decided_in_this_method": false, "net_moment_μB_per_formula_unit": 7.0, "dimensions_of_bonding": 3, "is_polar": false, "nearest_neighbours_Å": {"Cd–P": 2.63, "Eu–P": 3.06}, "neighbours": {"Eu": "6 P at 3.06 Å and 6 Cd at 3.59 Å [EuP₆ octahedron]", "Cd": "4 P (3 at 2.63 and 1 at 2.78 Å), 3 Cd at 3.18 Å and 3 Eu at 3.59 Å [CdP₄ tetrahedron]", "P": "4 Cd (3 at 2.63 and 1 at 2.78 Å) and 3 Eu at 3.06 Å"}, "lowest_mixture_of_other_formulas": [{"formula": "EuCd3P3", "space_group": "P6_3/mmc", "share_of_atoms": 0.467, "formation_energy_eV_per_atom": -0.538, "structure_is_by_analogy": true}, {"formula": "Eu2Cd2P3", "space_group": "C2/m", "share_of_atoms": 0.467, "formation_energy_eV_per_atom": -0.911, "structure_is_by_analogy": true}, {"formula": "Cd", "share_of_atoms": 0.067}], "energy_above_that_mixture_meV_per_atom": -82}, "measured": ["The measured band gap is 1.23 eV, at 4 K, by infrared transmission, on a single crystal, taken here to be of the form with space group P-3m1 (Nasrallah et al., arXiv:2409.18722, 2024).", "The measured magnetic order is antiferromagnetic, in an A-type pattern with k = (0, 0, 1/2), by resonant x-ray scattering, at low temperature (Sunko et al., arXiv:2208.05499, 2022).", "The measured Néel temperature is 11 K, from the magnetisation, on single crystals (Kopp et al., npj Quantum Materials, 2026).", "The measured direction of the moments is in the basal plane, below 10.9 K, from the magnetic susceptibility, on a single crystal (Zhang et al., arXiv:2308.16844, 2023).", "The measured valence of the f ion is 2.00, around the Néel temperature, by x-ray absorption, on a powder (Wang et al., Advanced Materials, 2021).", "The measured electronic permittivity is 12.4, in the basal plane, at 10 K, by infrared reflectance and transmission, on a single crystal (Nasrallah et al., arXiv:2409.18722, 2024).", "A measured gap includes the effects of vibrations and of spin–orbit coupling, which usually narrow it, and an optical one is lower again by the exciton's binding. Where the gap is indirect, a value that isn't said to be direct or indirect may be the lowest direct gap.", "A real order can be non-collinear, or repeat over a longer distance than any of the few arrangements that are calculated.", "Measured: band gap 1.23 eV (4 K, infrared transmission edge).", "Measured: saturation moment per atom 1.38 μB (trigonal CaAl2Si2-type, 1.8 K, magnetometry)."], "structure": {"cell": {"a": 4.335, "c": 7.112}, "sites": [["Eu", "1a", 0, 0, 0], ["Cd", "2d", "1/3", "2/3", 0.3618], ["P", "2d", "1/3", "2/3", 0.7532]], "relaxed_in": "r²SCAN", "before_relaxation": {"source": "a calculated one from the Materials Project", "space_group": "P-3m1", "cell": {"a": 4.34, "c": 7.133}, "sites": [["Eu", "1a", 0, 0, 0], ["Cd", "2d", "1/3", "2/3", 0.3616], ["P", "2d", "1/3", "2/3", 0.753]]}}, "notes_on_the_results": {"notes": ["The states at the Fermi level are averaged over about 0.1 eV. The mesh of k-points doesn't resolve so few, so they and the Sommerfeld coefficient are only rough.", "Through its 6 P, Eu shares edges with 6 Eu and 6 Cd, and corners with 12 Cd. Through its 4 P, Cd shares edges with 3 Eu and 3 Cd, and corners with 6 Eu and 6 Cd (Cd–P–Cd 111°).", "The formation energy is relative to distorted bcc Eu (antiferromagnetic in r²SCAN), hcp Cd and black P (measured enthalpies usually start from red P or else from white P, which lies higher).", "The relaxed crystal is itself among the listed phases, one from the Materials Project, and the Materials Project or the COD lists a sample in its space group.", "The magnetic order is undecided, since the lowest states are too close to rank with confidence.", "Any gap is under 0.05 eV, as the valence and conduction bands touch or nearly do. r²SCAN puts europium's filled 4f states too high, which often closes a gap, and then makes its magnetic order unreliable. In that functional the crystal's electrons nearly fill whole bands, so the real one may well be a semiconductor."]}, "run_times": {"relaxation_and_ground_state": ["r²SCAN single point, 6 runs (spin-polarised): from 7 s (5 atoms, 108 k-points) to 32 s (5 atoms, 972 k-points) on 4 vCPUs, summing to 1.7 min.", "r²SCAN single point, 4 runs (spin-polarised): from 9 s (10 atoms, 288 k-points, light settings) to 16 s (20 atoms, 144 k-points, light settings) on 16 vCPUs (AMD EPYC), summing to 45 s.", "r²SCAN relaxation (5 atoms, 450 k-points, spin-polarised, 5 steps): 8 s on 16 vCPUs (AMD EPYC).", "r²SCAN single point with band energies, 2 runs (5 atoms, 1,176 k-points, spin-polarised): 13 s (bands at 238 k-points) and 24 s (bands at 824 k-points) on 16 vCPUs (AMD EPYC).", "r²SCAN single point with band energies, 2 runs (5 atoms, 1,176 k-points, spin-polarised): 22 s (bands at 12 k-points) and 25 s (bands at 24 k-points) on 4 vCPUs (AMD EPYC).", "Together these used 34 vCPU-minutes."]}}